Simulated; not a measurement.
{"formula": "LiMoP2O7", "space_group": "P2_1", "property": "magnetic ground state among collinear orders", "method": {"name": "r²SCAN+U (U = 2.7 eV on Mo)", "program": "dft", "known_error": "On oxides and halides with a U in our tests, it told rightly whether a magnet has a net moment or is an antiferromagnet in 158 of 184, missed measured ordered moments by 0.3 μB on average, and gave an order to 10 of 11 that really have none. Its competing phases and elements may have used one too. Put on one zero, their energies agreed within 0.13 meV per atom in nine of ten, but about one magnetic run in fifty ended in another state."}, "notes": ["The moments are spins alone, and a site's is that within a sphere whose radius is about 0.4 of its atom's shortest bond. That holds only a third to three quarters of a 4d or 5d ion's spin.", "The gap in r²SCAN+U may be too narrow, but a U on Mo or W can also open a gap in a crystal that is really a metal."], "caution": "Some of these results are doubtful; see the notes after them.", "structure": {"cell": {"a": 4.908, "b": 8.441, "c": 7.082, "beta": 109.04}, "sites": [["Li", "2a", 0.1858, 0, 0.1679], ["Mo", "2a", 0.2105, 0.6446, 0.225], ["P", "2a", 0.2074, 0.9315, 0.5795], ["P", "2a", 0.406, 0.3229, 0.034], ["O", "2a", 0.0582, 0.4617, 0.3636], ["O", "2a", 0.1388, 0.8487, 0.379], ["O", "2a", 0.2099, 0.1784, 0.9943], ["O", "2a", 0.237, 0.4773, 0.0093], ["O", "2a", 0.3808, 0.0811, 0.5831], ["O", "2a", 0.391, 0.826, 0.0883], ["O", "2a", 0.4054, 0.8046, 0.7361]], "relaxed_in": "r²SCAN+U (U = 2.7 eV on Mo)", "starting_structure": "a measured one from the Crystallography Open Database"}, "values": {"magnetic_order": "ferromagnetic", "kind_of_order_is_decided_in_this_method": false, "net_moment_μB_per_formula_unit": 3.0, "magnetisation_T": 0.25, "site_moments_μB": {"Mo": 1.77}, "list_of_orders": [{"order": "spins opposed in all of the Mo–Mo pairs at 4.91 Å, all at 5.29 Å, all at 5.82 Å and all at 7.08 Å", "energy_meV_per_magnetic_atom": -0.5}, {"order": "spins opposed in none of the Mo–Mo pairs at 4.91 Å, none at 5.29 Å, all at 5.82 Å and all at 7.08 Å", "energy_meV_per_magnetic_atom": -0.1}, {"order": "parallel spins", "energy_meV_per_magnetic_atom": 0}, {"order": "spins opposed in none of the Mo–Mo pairs at 4.91 Å, half at 5.29 Å, half at 5.82 Å and none at 7.08 Å", "energy_meV_per_magnetic_atom": 0.2}]}, "ground_state": {"method": "r²SCAN+U", "program": "dft", "energy_above_hull_meV_per_atom": 0}, "notes_on_the_results": {"notes": ["By their coarse meshes of k-points, the list's energies can be several meV off.", "The lowest orders that were compared lie within 1 meV per magnetic atom of each other, so in this method the crystal would order only below about 10 K, if at all, unless other pairs of spins couple more strongly.", "The magnetic order is undecided, since the lowest states are too close to rank with confidence. One of them has opposed spins and no net moment, and the values are for another.", "No state is clearly lower than this one, of those found from 14 collinear starts. The list's distances and energies, per Mo, are from rougher runs with fewer k-points, on the structure relaxed from parallel spins. With the full k-points, and relaxed only where that promised a gain, the best other state lies 0.5 meV per Mo lower. That is so slight that parallel spins are shown by convention. The gap depends on the order: in r²SCAN+U and on the same k-points, another state, with opposed spins and no net moment, has a gap that is 0.19 eV wider. The list leaves out further states, from +0.3 up."]}}